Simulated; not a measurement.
{"formula": "CoInTiSe3", "space_group": "P2_1/m", "property": "a calculation that gave no result", "of": {"calculation": "the dielectric response"}, "method": {"name": "the dielectric response, for the crystal as relaxed in r²SCAN", "program": "dft"}, "notes": ["Perturbation theory here doesn't take r²SCAN with spin. So this calculation moves atoms for the vibrations and the Born charges, and takes the electronic permittivity from HSE06, or failing that from PBEsol. It also repeats the whole in PBEsol, for comparison.", "The remaining notes are on the crystal's structure and ground state.", "r²SCAN's large moments can open a gap in a chalcogenide or pnictide of Fe, Co or Ni that is really a metal, as FeSe is, though a real gap may also be over twice as wide.", "r²SCAN can choose the wrong magnetic order, or give one to a crystal that really has none.", "r²SCAN puts the magnetic metals Cr, Fe and Co too low in energy beside many of their compounds, so this crystal's energy above the hull may be too high."], "caution": "The crystal's structure or ground state is in some doubt; see the notes after the results.", "structure": {"cell": {"a": 8.053, "b": 3.647, "c": 10.291, "beta": 114.52}, "sites": [["Co", "2e", 0.0723, 0.25, 0.112], ["In", "2e", 0.3124, 0.25, 0.7784], ["Ti", "2e", 0.7116, 0.25, 0.6719], ["Se", "2e", 0.0756, 0.25, 0.3424], ["Se", "2e", 0.5496, 0.25, 0.3849], ["Se", "2e", 0.7579, 0.25, 0.9284]], "relaxed_in": "r²SCAN", "starting_structure": "a calculated one from the Alexandria database"}, "ground_state": {"method": "r²SCAN", "program": "dft", "energy_above_hull_meV_per_atom": 94, "magnetic_order": "antiferromagnetic"}, "notes_on_the_results": {"notes": ["It was stopped before it finished.", "The remaining notes are on the crystal's structure and ground state.", "The crystal's relaxation moved far from the starting structure.", "In its magnetic order, a distortion shifts atoms by up to 0.02 Å, which is averaged out in the structure that is given."]}, "run_times": {"this_calculation": ["r²SCAN finite-difference Γ-point phonons with their ground state, unfinished (48 atoms, 45 k-points, spin-polarised): 18 h on 16 vCPUs (Intel Xeon)."]}}